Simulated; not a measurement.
{"formula": "Rh7SnBi2Te2", "space_group": "C2/m", "property": "orbital make-up of the electronic states", "method": {"name": "r²SCAN, with Löwdin's projections of the states", "program": "our DFT code", "known_error": "In our tests on 61 crystals, our DFT code and VASP agreed within 0.05 eV on a centre and 1 point on a share nine times in ten, but another choice of orbitals often changes a share by 10 to 60% of itself, and typically moves a centre by 0.1 eV, or by 0.3 for an early metal's d and 0.7 for a metal's p."}, "notes": ["Our DFT code projects the states on free atoms' orbitals, made orthogonal by Löwdin's method, and our own script averages over energy, so counts and shares are approximate.", "A shell's centre is the mean energy of the middle 80% of its filled states, over all its element's atoms, and its marks are the means around their 10% and 90% points. Its count includes its share of the bonds, so a formally empty shell has one too.", "Energies are from the Fermi level, and states are counted down to −12 eV, or −17 for Sn 5s, Sn 5p, Bi 6s, Bi 6p, Te 5s and Te 5p. A shell may have gaps between its marks, so its centre is a mean and needn't be a level. Weight in a distant band can pull a mark far out, and the centre too.", "Densities of states are of both spins, and are converged to about 5%, except beside narrow peaks and in dips. Those at the Fermi level are averaged over about 0.1 eV, so beside a steep edge they take in its tail.", "The rest of the states lies in shells that aren't named, such as most elements' outer s, or in no orbital, as between the atoms. Most metals' empty p shells aren't projected on, so their neighbours' counts and shares take in part of that weight.", "These states are calculated without spin–orbit coupling, which would split Bi 6p, Sn 5p and Te 5p."], "caution": "The crystal's structure or ground state is in some doubt; see the notes after the results.", "values": {"filled_shells": {"Rh 4d": {"electrons_per_atom": 8.4, "centre_eV": -2.36, "lower_mark_eV": -4.6, "upper_mark_eV": -0.7}, "Sn 5s": {"electrons_per_atom": 1.3, "centre_eV": -8.26, "lower_mark_eV": -9.4, "upper_mark_eV": -1.9}, "Sn 5p": {"electrons_per_atom": 2.5, "centre_eV": -4.19, "lower_mark_eV": -5.8, "upper_mark_eV": -1.6}, "Bi 6s": {"electrons_per_atom": 1.8, "centre_eV": -11.14, "lower_mark_eV": -12.3, "upper_mark_eV": -6.2}, "Bi 6p": {"electrons_per_atom": 3.0, "centre_eV": -3.28, "lower_mark_eV": -5.6, "upper_mark_eV": -0.8}, "Te 5s": {"electrons_per_atom": 1.7, "centre_eV": -12.35, "lower_mark_eV": -12.9, "upper_mark_eV": -7.9}, "Te 5p": {"electrons_per_atom": 4.0, "centre_eV": -4.2, "lower_mark_eV": -5.9, "upper_mark_eV": -1.1}}, "states_at_the_fermi_level_per_eV_per_atom": 0.55, "mean_states_per_eV_per_atom_in_ranges_from_the_fermi_level": {"−1.5 to 0 eV": 1.24, "−0.3 to 0 eV": 0.64, "0 to 0.3 eV": 0.58, "0 to 1.5 eV": 0.5}, "shares_at_the_fermi_level_percent": {"Rh 4d": 66, "Bi 6p": 12, "Te 5p": 11, "Sn 5p": 2, "Bi 6s": 2, "Sn 5s": 1, "Te 5s": 1, "the rest": 7}, "states_at_the_fermi_level_per_eV_per_atom_of_its_element": {"Rh 4d": 0.62, "Sn 5s": 0.078, "Sn 5p": 0.12, "Bi 6s": 0.053, "Bi 6p": 0.38, "Te 5s": 0.02, "Te 5p": 0.35}}, "structure": {"cell": {"a": 5.659, "b": 5.682, "c": 14.93, "beta": 97.28}, "sites": [["Rh", "2a", 0, 0, 0], ["Rh", "4i", 0.1191, 0, 0.4147], ["Rh", "8j", 0.2075, 0.2499, 0.8738], ["Sn", "2b", 0, 0.5, 0], ["Bi", "4i", 0.3573, 0, 0.5874], ["Te", "4i", 0.0792, 0, 0.2373]], "relaxed_in": "r²SCAN", "starting_structure": "a calculated one from the Alexandria database"}, "ground_state": {"method": "r²SCAN", "program": "our DFT code", "energy_above_hull_meV_per_atom": 74, "magnetic_order": "none"}, "notes_on_the_results": {"notes": ["Within 1.5 eV of the Fermi level the density of states, per eV and atom and averaged over about 0.1 eV, is highest (1.90) at −1.30 eV. It stays above half of that from −2.03 to −0.33 eV, which reaches beyond those 1.5 eV. Within 1.5 eV of the Fermi level it is lowest (0.35) at +0.90 eV.", "The remaining notes are on the crystal's structure and ground state.", "Started from a learned potential's guess instead, DFT relaxes the crystal into another form, with space group I4/mmm and 20.25 Å³ per atom, which is 4 meV per atom lower."]}, "run_times": {"this_property": ["Our DFT code, r²SCAN single point with density of states (12 atoms, 243 k-points, 1,445-point k-mesh for the density of states): 52 s on 16 vCPUs (AMD EPYC)."]}}